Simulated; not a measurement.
{"formula": "BaCa2(PO4)2", "space_group": "R-3", "property": "infrared spectrum", "method": {"name": "r²SCAN, from the harmonic vibrations at Γ and the Born charges", "program": "dft", "known_error": "In our tests of r²SCAN on 200 measured infrared and Raman lines of 41 crystals, half of the frequencies were within 1.6% and nine in ten within 7%, soft ones worst, but no intensity was compared with a measurement."}, "notes": ["By symmetry, the optical modes are 6Ag + 6Eg, seen in Raman spectra alone; and 6Au + 6Eu, seen in infrared spectra alone.", "Only a few kinds of bond are examined in naming a mode's motion, so it may also stretch others.", "The lines are at their harmonic, transverse frequencies. Stability away from Γ wasn't calculated. Intensities are areas, averaged over directions and for a mole of the formula as it's written. A relative one has the largest as 100, and is null where symmetry forbids the line. Brackets give the direction of the field that is absorbed. Only the main shares of the kinetic energy are given.", "The remaining notes are on the crystal's structure and ground state.", "The gap in r²SCAN is typically 20 to 30% too narrow, by our tests."], "values": {"infrared_active_lines": 12, "strongest_line_cm-1": 976, "its_intensity_km_per_mol": 3539, "total_intensity_km_per_mol": 8520, "highest_polar_longitudinal_frequency_cm-1": 1118, "lines": [{"frequency_cm-1": 111, "symmetry": "Eu (⊥ c)", "relative_intensity": 5, "raman_active": false, "kinetic_energy": "Ba 61%, O 23%"}, {"frequency_cm-1": 133, "symmetry": "Ag", "relative_intensity": null, "raman_active": true, "kinetic_energy": "Ca 93%"}, {"frequency_cm-1": 139, "symmetry": "Au (∥ c)", "relative_intensity": 19, "raman_active": false, "kinetic_energy": "Ca 55%, O 34%"}, {"frequency_cm-1": 163, "symmetry": "Eg", "relative_intensity": null, "raman_active": true, "kinetic_energy": "O 61%, P 25%", "motion": "shifts PO₄ groups"}, {"frequency_cm-1": 193, "symmetry": "Eu (⊥ c)", "relative_intensity": 27, "raman_active": false, "kinetic_energy": "Ca 58%, O 37%"}, {"frequency_cm-1": 195, "symmetry": "Au (∥ c)", "relative_intensity": 0, "raman_active": false, "kinetic_energy": "Ba 64%, Ca 20%"}, {"frequency_cm-1": 205, "symmetry": "Ag", "relative_intensity": null, "raman_active": true, "kinetic_energy": "O 95%", "motion": "turns PO₄ groups"}, {"frequency_cm-1": 230, "symmetry": "Eg", "relative_intensity": null, "raman_active": true, "kinetic_energy": "Ca 82%, O 16%"}, {"frequency_cm-1": 250, "symmetry": "Ag", "relative_intensity": null, "raman_active": true, "kinetic_energy": "O 57%, P 40%", "motion": "shifts PO₄ groups"}, {"frequency_cm-1": 252, "symmetry": "Eu (⊥ c)", "relative_intensity": 16, "raman_active": false, "kinetic_energy": "O 80%", "motion": "turns PO₄ groups"}, {"frequency_cm-1": 268, "symmetry": "Au (∥ c)", "relative_intensity": 2, "raman_active": false, "kinetic_energy": "O 92%", "motion": "turns PO₄ groups"}, {"frequency_cm-1": 270, "symmetry": "Eg", "relative_intensity": null, "raman_active": true, "kinetic_energy": "O 91%", "motion": "turns PO₄ groups"}, {"frequency_cm-1": 423, "symmetry": "Eg", "relative_intensity": null, "raman_active": true, "kinetic_energy": "O 99%", "motion": "bends PO₄ groups"}, {"frequency_cm-1": 457, "symmetry": "Eu (⊥ c)", "relative_intensity": 1, "raman_active": false, "kinetic_energy": "O 98%", "motion": "bends PO₄ groups"}, {"frequency_cm-1": 537, "symmetry": "Au (∥ c)", "relative_intensity": 13, "raman_active": false, "kinetic_energy": "O 76%, P 24%", "motion": "bends PO₄ groups"}, {"frequency_cm-1": 561, "symmetry": "Eu (⊥ c)", "relative_intensity": 12, "raman_active": false, "kinetic_energy": "O 76%, P 24%", "motion": "bends PO₄ groups"}, {"frequency_cm-1": 570, "symmetry": "Eg", "relative_intensity": null, "raman_active": true, "kinetic_energy": "O 77%, P 23%", "motion": "bends PO₄ groups"}, {"frequency_cm-1": 610, "symmetry": "Ag", "relative_intensity": null, "raman_active": true, "kinetic_energy": "O 89%", "motion": "bends PO₄ groups"}, {"frequency_cm-1": 919, "symmetry": "Au (∥ c)", "relative_intensity": 2, "raman_active": false, "kinetic_energy": "O 98%", "motion": "stretches P–O symmetrically"}, {"frequency_cm-1": 926, "symmetry": "Ag", "relative_intensity": null, "raman_active": true, "kinetic_energy": "O 100%", "motion": "stretches P–O symmetrically"}, {"frequency_cm-1": 968, "symmetry": "Eg", "relative_intensity": null, "raman_active": true, "kinetic_energy": "O 55%, P 45%", "motion": "stretches P–O antisymmetrically"}, {"frequency_cm-1": 976, "symmetry": "Eu (⊥ c)", "relative_intensity": 100, "raman_active": false, "kinetic_energy": "O 54%, P 46%", "motion": "stretches P–O antisymmetrically"}, {"frequency_cm-1": 1033, "symmetry": "Au (∥ c)", "relative_intensity": 43, "raman_active": false, "kinetic_energy": "O 59%, P 40%", "motion": "stretches P–O antisymmetrically"}, {"frequency_cm-1": 1056, "symmetry": "Ag", "relative_intensity": null, "raman_active": true, "kinetic_energy": "O 53%, P 47%", "motion": "stretches P–O antisymmetrically"}]}, "structure": {"cell": {"a": 5.35, "c": 19.74}, "sites": [["Ba", "3a", 0, 0, 0], ["Ca", "6c", 0, 0, 0.2046], ["P", "6c", 0, 0, 0.4114], ["O", "6c", 0, 0, 0.3336], ["O", "18f", 0.0281, 0.4472, 0.2284]], "relaxed_in": "r²SCAN", "starting_structure": "a calculated one from the Open Quantum Materials Database"}, "ground_state": {"method": "r²SCAN", "program": "dft", "energy_above_hull_meV_per_atom": 40, "magnetic_order": "none"}, "notes_on_the_results": {"notes": ["The Born charges, as means over directions and each element's atoms, are 2.70 for Ba, 2.61 for Ca, 3.36 for P and −1.83 for O. A line's dipole needn't follow from the mean Born charges, since their principal values run from −2.55 to −1.40 for O."]}, "run_times": {"this_property": ["r²SCAN DFPT Γ-point phonons, permittivity and Born charges with their ground state (13 atoms, 81 k-points, further k-points of its own for the field's response): 22 s on 16 vCPUs (Intel Xeon)."]}}